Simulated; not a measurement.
{"formula": "YRh2", "space_group": "P6_3/mmc", "property": "Bader charges", "method": {"name": "r²SCAN, with Bader's analysis of the density", "program": "our DFT code", "known_error": "In our tests on over 100 crystals, our DFT code's and VASP's mean charges of an element differed by 0.01 e in the median, and by about 0.3 e at most, in perchlorates, where our DFT code's match a calculation with all the electrons."}, "notes": ["Sites are numbered by element in the order of the structure's list, and are given only where an element's atoms differ by 0.05 e or more.", "A Bader charge is not an oxidation state: in a salt it's usually smaller, and in an alloy it also counts how the atoms share the space.", "Our own script averages the atoms' charges, and gives any maximum of the density on a bond between two like atoms of a non-metal or metalloid to those atoms.", "Electrons between the atoms, as in an electride, count as an atom's unless the density has a maximum there."], "structure": {"cell": {"a": 5.299, "c": 8.684}, "sites": [["Y", "4f", "1/3", "2/3", 0.0669], ["Rh", "2a", 0, 0, 0], ["Rh", "6h", 0.8315, 0.663, 0.25]], "relaxed_in": "r²SCAN", "starting_structure": "a calculated one from the Alexandria database"}, "values": {"mean_charges_e": {"Y": 1.65, "Rh": -0.82}, "charges_of_unlike_sites_e": {"Rh1": -0.75, "Rh2": -0.85}, "mean_basin_volumes_Å3": {"Y": 14.6, "Rh": 19.1}}, "ground_state": {"method": "r²SCAN", "program": "our DFT code", "energy_above_hull_meV_per_atom": 35, "magnetic_order": "none"}, "notes_on_the_results": {"notes": ["The remaining notes are on the crystal's structure and ground state.", "The crystal lies 35 meV per atom above another structure of this formula, a measured one (COD 1537870) in space group Fd-3m."]}, "run_times": {"this_property": ["Our DFT code, r²SCAN single point with Bader charges (12 atoms, 600 k-points): 32 s on 4 vCPUs (Intel Xeon)."]}}